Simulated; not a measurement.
{"formula": "BaRh2Zn2", "space_group": "I4/mmm", "property": "optical response and colour of a metal", "method": {"name": "r²SCAN", "program": "dft", "known_error": "In our tests on 21 metals, its reflectance near 633 nm missed the measured one by 4 percentage points in the median, but by 19 to 28 in copper, TiN and AuAl₂, and in an earlier test by 38 in VN."}, "notes": ["The spectrum is that of independent particles, without local fields or spin–orbit coupling. The free electrons' damping isn't calculated, but taken as 0.1 eV. The transitions between bands are smeared by 0.1 eV, and their lifetimes, which would smooth peaks and dips, are left out.", "A reflectance is a flat surface's at normal incidence, and the colour is that of its mirror reflection in daylight. They and ε are means over polarisations. The film is free-standing and has that mean ε, and the sunlight is AM1.5G. The sphere is far smaller than the wavelength, and a value for a range is a mean over photon energy. The dip is the lowest clear local minimum from 390 to 750 nm, and its place is only rough.", "The lowest plasmon is taken as the first energy at which ε₁ rises through zero with an ε₂ under 2, or under 5 if that zero is sharp. The strongest peak of energy loss can lie far higher. Over 8 eV ε₁ often grazes zero, so the plasmon can be many eV wide, and another zero could have counted. Its energy hasn't been tested against measurement."], "values": {"unscreened_plasma_energy_of_free_electrons_eV": 3.57, "least_unscreened_plasma_energy_over_polarisations_eV": 3.04, "polarisation_of_plasmon_and_onset": "across c", "lowest_plasmon_eV": 10.33, "interband_onset_eV": null, "reflectance_percent": {"450 nm": 49, "550 nm": 49, "633 nm": 48, "650 nm": 47}, "permittivity_at_633_nm": {"ε1": 1.6, "ε2": 17}, "dip_in_reflectance": {"wavelength_nm": 720, "reflectance_percent": 46}, "interband_ε2": {"0.5 eV": 24, "0.75 eV": 28, "1 eV": 32, "1.25 eV": 24, "1.5 eV": 15, "2 eV": 17, "3 eV": 11, "5 eV": 5.5}, "colour_CIELAB": {"L*": 76, "a*": -2, "b*": 0, "C*": 2}, "sunlight_absorbed_by_an_opaque_piece_percent": 47, "daylight_through_a_10_nm_film_percent": 29, "width_of_hyperbolic_range_eV": 0.0, "absorption_of_a_small_sphere_in_water_um2_per_um3": {"400 to 700 nm": 17, "700 to 1350 nm": 7.1}, "mean_interband_ε2_from_800_to_2500_nm": 25}, "structure": {"cell": {"a": 4.53, "c": 9.906}, "sites": [["Ba", "2a", 0, 0, 0], ["Rh", "4d", 0, 0.5, 0.25], ["Zn", "4e", 0, 0, 0.3545]], "relaxed_in": "r²SCAN", "starting_structure": "a calculated one from the Alexandria database"}, "ground_state": {"method": "r²SCAN", "program": "dft", "energy_above_hull_meV_per_atom": 99, "magnetic_order": "none"}, "notes_on_the_results": {"notes": ["The free electrons' plasma energy is 3.57 eV (3.8 across c and 3.0 along c). The plasmon is given for light polarised across c, where the crystal conducts best. That polarisation's ε₁ first rises through zero at 0.70 eV, but with an ε₂ of 33 that is too damped to count as a plasmon. The lowest zero that is sharp, or has little loss, is the plasmon at 10.33 eV.", "Up to 8 eV, the mean ε₂ of the transitions between bands has local peaks of 33 at 1.0 eV, 8.5 at 4.5 eV and 4.3 at 7.6 eV. For light polarised across c, the ε₂ of the transitions between bands is already over 1 at 0.3 eV, the lowest energy that is looked at, so no onset is given. A clear window, in which it stays under 1 just above the plasmon, is looked for only where the plasmon lies under 5 eV.", "At 633 nm, by axis, ε is −0.58 + 21i across c and 5.9 + 8.8i along c. Depending on the polarisation, it reflects 55% across c and 34% along c, a contrast of 21 points.", "The absorption of a small sphere of it in water has no strong, clear peak between 0.5 and 5 eV, but rises to 83 μm² per μm³ by 5 eV. The sphere's plasmon needs ε₁ near −3.5 and a small ε₂.", "From 1.93 eV to 4.55 eV, ε₁ is negative for one polarisation and positive for another, and that is the widest of several such stretches. But to count as hyperbolic it has to be larger in size than ε₂ in both, and no such range is 0.05 eV wide. Within that stretch it comes nearest at 3.98 eV, where ε is −2.4 + 4.9i across c and 3.2 + 6.3i along c."]}, "run_times": {"this_property": ["r²SCAN single point with independent-particle optics (5 atoms, 600 k-points, 80 bands, k·p interpolation between the k-points): 42 s on 4 vCPUs (Intel Xeon)."]}}